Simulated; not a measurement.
{"formula": "Rb4ZnBi2", "space_group": "R-3m", "property": "refractive index and optical absorption", "method": {"name": "r²SCAN with spin–orbit coupling, by independent particles, with the shift that would give HSE06's gap without the coupling, and without excitons, local fields or phonons", "program": "dft", "known_error": "In our tests it missed 15 measured gaps of compounds of Tl, Pb or Bi by 0.4 eV on average, mostly too low, and eight refractive indices were 4% too high."}, "notes": ["Each transition is smeared by 0.1 eV, which limits how well an onset is placed.", "The remaining notes are on the crystal's structure and ground state.", "The ground state's two gaps alone don't show whether spin–orbit coupling has inverted the bands.", "Without spin–orbit coupling, the gap in r²SCAN+rVV10 of a compound of Pb, Bi or Po can be far wider than the real one, as it is in PbTe and Bi₂Te₃.", "With spin–orbit coupling a gap in r²SCAN+rVV10 is usually too narrow, unless the bands are inverted, so it needn't be nearer the real one than the gap without."], "caution": "Some of these results are doubtful; see the notes after them.", "structure": {"cell": {"a": 6.265, "c": 29.909}, "sites": [["Rb", "6c", 0, 0, 0.2085], ["Rb", "6c", 0, 0, 0.3745], ["Zn", "3a", 0, 0, 0], ["Bi", "6c", 0, 0, 0.0851]], "relaxed_in": "r²SCAN+rVV10", "starting_structure": "a calculated one from the Open Quantum Materials Database"}, "values": {"refractive_index_at_long_wavelengths": 2.52, "electronic_permittivity": 6.37, "refractive_index_at_589_nm": 2.93, "refractive_index_at_589_nm_by_polarisation": {"across c": 2.6, "along c": 3.51}, "birefringence_at_long_wavelengths": 0.637, "birefringence_at_589_nm": 0.906, "abbe_number": null, "onset_of_direct_absorption_at_1_per_μm_eV": 1.26, "onset_above_band_gap_eV": 0.68, "onset_of_direct_absorption_at_10_per_μm_eV": 1.72, "direct_absorption_at_589_nm_per_μm": 18, "efficiency_of_an_ideal_solar_cell_0.5_μm_thick_by_direct_absorption_percent": 11.6}, "ground_state": {"method": "r²SCAN+rVV10", "program": "dft", "energy_above_hull_meV_per_atom": 10, "magnetic_order": "none"}, "notes_on_the_results": {"notes": ["Every transition is moved up by 0.14 eV, which without the coupling would make the least direct gap 1.01 eV, as in HSE06. The coupling narrows r²SCAN's least direct gap by 0.43 eV, to 0.44 eV, which the shift makes 0.58 eV. It narrows r²SCAN's band gap by 0.37 eV, and the same change turns the 0.96 eV in HSE06 into 0.58 eV.", "Direct absorption that is under 1 per μm, but can still matter in a thick piece, begins at the least direct gap of 0.58 eV.", "Some polarisation reaches 1 per μm at 1.23 eV, and at 1.32 eV all of them do, a spread of 0.09 eV. By axis, it is first reached at 1.23 eV across c and 1.32 eV along c.", "Up to 8 eV, the mean ε₂, smoothed by 0.1 eV, has peaks of 10 at 2.7 eV and 3.6 at 5.4 eV.", "Light of 589 nm lies above the direct gap, so the index there is the real part of a complex one, which we haven't tested and which can change fast with the wavelength. The mean index rises by 0.5964 from 656 to 486 nm, for an Abbe number of 3.2, which doesn't count, since the crystal absorbs at or near those wavelengths.", "Sunlight (AM1.5G) offers 63.2 mA/cm² above the band gap of 0.58 eV, of which a film 500 nm thick on a mirror, with no reflection at its front, absorbs 41.4. With only the radiative loss of a perfect absorber with that gap, a film's efficiency would be 11.6%.", "Without the coupling, by the same functional and shift, absorption would reach 1 per μm at 1.57 eV, which is 0.61 eV above its band gap of 0.96 eV; the spread between polarisations would be 0.25 eV; at 589 nm the absorption would be 7.2 per μm and the index 3.26; a film's efficiency would be 17.6%.", "The remaining notes are on the crystal's structure and ground state.", "The crystal lies 10 meV per atom above another structure of this formula, one built by analogy with a form of K₄ZnBi₂, in space group C222_1."]}, "run_times": {"this_property": ["r²SCAN single point, 2 runs (7 atoms): 5 s (32 k-points) and 16 s (108 k-points) on 4 vCPUs (Intel Xeon).", "r²SCAN single point with band energies, 2 runs (7 atoms, 108 k-points): 13 s (bands at 9 k-points) and 20 s (bands at 49 k-points) on 4 vCPUs (Intel Xeon).", "HSE06 single point with band energies (7 atoms, 49 k-points, bands at 3 k-points): 19 s on 16 vCPUs (AMD EPYC).", "r²SCAN+SOC single point with band energies (7 atoms, 49 k-points, with a search for the band edges over many further k-points): 8 s on 16 vCPUs (AMD EPYC).", "r²SCAN+SOC ground state and band symmetries (7 atoms, 4×4×4 k-mesh): 19 s on 16 vCPUs (AMD EPYC).", "r²SCAN+SOC single point with independent-particle optics (7 atoms, 108 k-points, 2,916-point k-mesh for the optics, 190 bands): 3.1 min on 16 vCPUs (AMD EPYC).", "r²SCAN single point with independent-particle optics (7 atoms, 108 k-points, 2,916-point k-mesh for the optics, 95 bands): 29 s on 16 vCPUs (AMD EPYC).", "r²SCAN single point with independent-particle optics (7 atoms, 108 k-points, 95 bands, k·p interpolation between the k-points): 65 s on 4 vCPUs (Intel Xeon).", "Together these used 78 vCPU-minutes."]}}